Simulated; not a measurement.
{"material": "amorphous La₅₄Hf₄₆ oxynitride with 15% N", "nominal_atomic_percent": {"Hf": 17.63, "La": 20.7, "N": 9.25, "O": 52.42}, "how_its_cells_were_made": "The learned potential PET-MAD-S 1.6 cooled 6 melts of about 100 atoms (starting temperature 4400 to 4500 K) at 97 to 99 K/ps, with its pressure corrected to DFT's, to 45% of their starting temperature, and then to 300 K in a few ps. VASP, in r²SCAN+rVV10 without spin, then relaxed each glass's atoms and volume at 0 K. Springs kept the hot anions from pairing. So fast a quench leaves more disorder than a real glass has, and the composition may really crystallise or unmix.", "cell": "Number 2 of 6. One cell's values scatter about the glass's.", "atoms_in_the_cell": {"Hf": 18, "La": 21, "N": 9, "O": 54}, "structure": {"method": "A learned potential's quench, last relaxed in r²SCAN+rVV10 by our DFT code.", "cubic_cell_side_angstrom": 11.621, "positions_angstrom": {"Hf": [[9.97, 4.76, 4.26], [6.93, 3.08, 9.23], [8.32, 8.91, 4.53], [11.55, 1.96, 1.88], [1.96, 8.48, 8.08], [1.85, 6.55, 11.03], [6.75, 5.64, 11.01], [4.99, 10.99, 1.51], [6.71, 0.42, 10.91], [7.45, 9.02, 10.47], [0.57, 5.59, 7.66], [3.79, 5.48, 2.23], [6.28, 7.69, 2.29], [5.87, 10.75, 4.53], [0.82, 5.36, 2.31], [1.04, 11.62, 8.06], [4.53, 8.11, 10.83], [9.59, 4.04, 7.2]], "La": [[5.13, 9.83, 7.59], [10.7, 9.5, 10.09], [3.86, 3.3, 11.15], [9.59, 7.37, 1.65], [8.19, 3.1, 1.13], [3.29, 2.02, 2.74], [4.76, 1.82, 6.78], [10.87, 1.83, 10.24], [10.08, 5.47, 10.4], [3.57, 7.98, 4.7], [1.36, 9.29, 1.79], [4.18, 5.62, 7.89], [2.99, 11.23, 10.58], [8.3, 11.6, 7.95], [6.58, 5.18, 4.73], [8.01, 7.17, 7.66], [2.0, 11.32, 5.05], [8.1, 1.8, 4.59], [11.43, 8.04, 5.08], [9.19, 10.97, 1.7], [1.1, 3.06, 5.33]], "N": [[0.94, 6.97, 9.25], [10.99, 6.32, 3.37], [7.39, 9.57, 8.46], [8.35, 5.48, 0.48], [6.19, 3.73, 11.07], [5.57, 9.95, 11.19], [3.03, 10.9, 1.38], [7.84, 7.23, 3.47], [4.98, 6.52, 3.49]], "O": [[4.76, 0.99, 11.54], [4.09, 10.26, 5.34], [5.4, 9.42, 2.83], [3.15, 1.88, 5.14], [7.82, 4.98, 9.23], [2.15, 4.42, 7.3], [6.2, 2.93, 5.28], [8.44, 10.78, 10.76], [5.28, 6.67, 0.72], [9.54, 1.49, 2.6], [10.48, 3.27, 0.4], [6.44, 0.19, 6.18], [9.37, 8.5, 6.13], [10.1, 6.01, 8.02], [1.02, 9.82, 6.85], [6.2, 7.38, 9.86], [8.67, 5.31, 5.87], [7.86, 10.86, 3.93], [5.14, 0.48, 3.22], [6.48, 9.01, 5.48], [2.64, 8.21, 0.08], [3.63, 9.03, 9.31], [7.64, 8.63, 0.98], [8.31, 3.94, 3.42], [9.96, 2.92, 5.51], [8.31, 2.58, 7.71], [1.45, 1.17, 9.66], [11.41, 3.71, 3.15], [2.49, 5.03, 0.58], [8.2, 1.89, 10.49], [1.72, 2.4, 1.01], [2.2, 6.89, 2.58], [1.6, 9.23, 4.06], [10.88, 9.21, 0.66], [1.0, 1.2, 3.44], [11.09, 0.45, 0.58], [3.69, 6.19, 10.11], [1.34, 7.11, 6.58], [2.43, 4.4, 3.37], [5.05, 3.46, 8.5], [11.3, 4.96, 5.93], [1.23, 9.95, 9.45], [3.16, 11.53, 7.8], [4.6, 3.72, 1.77], [3.71, 7.95, 7.05], [11.04, 3.78, 8.67], [0.11, 6.22, 0.52], [10.63, 11.53, 8.7], [10.01, 9.22, 3.38], [7.07, 0.54, 1.22], [6.05, 6.13, 6.79], [9.07, 7.75, 10.18], [0.69, 1.07, 6.46], [6.26, 0.98, 8.96]]}}, "density": {"method": "The volume that VASP's r²SCAN+rVV10 gave after the learned potential's quench.", "known_error": "It was 4% from the measured density (root mean square) in 45 oxide glasses and dense films.", "g_per_cm3": 7.53}, "thermal_conductivity": {"method": "Calculated by the harmonic theory of Allen and Feldman, in r²SCAN+rVV10 without spin, by our plane-wave PAW DFT code. That relaxed the cell's atoms again at its volume, to 0.003 eV/Å, and found its force constants by perturbation theory, at 500 eV and Γ. They were interpolated to 4×4×4 wavevectors, with the long-ranged forces of the Born charges. A mode's diffusivity sums its couplings to the others by the heat flux, and we gave that sum's delta function a Gaussian's standard deviation of 0.92 meV, which is four spacings of the lower half of the modes. The modes have Bose–Einstein statistics, and the structure is frozen at every temperature. Anharmonicity, the long free paths of sound waves, any electrons' heat and a film's interfaces are left out.", "known_error": "It usually reads low, and it failed its check on films. For about 55 bulk oxide glasses at room temperature, it gave a median 0.8 of the measured value, and 0.65 to 1.1 for eight in ten. About a quarter of those were measured as diffusivities, which we multiplied by our own heat capacities. For 19 oxide and nitride films the median was 0.8 too, but that range was 0.5 to 1.6, and it predicted the changes between one laboratory's films no better than assuming none. In–Zn and In–Ga–Zn oxides read 0.45 to 0.75, and no oxide of Hf or Zr could be checked. Other temperatures are nearly unchecked, and the cold values can be much lower still, as Si₃N₄'s was at 100 K.", "cautions": ["Some of these results are doubtful; see the notes after them."], "at_300_k_w_per_m_k": 0.738, "along_x_y_and_z_at_300_k_w_per_m_k": [0.793, 0.673, 0.747], "by_temperature_w_per_m_k": {"100 K": 0.406, "150 K": 0.536, "200 K": 0.629, "250 K": 0.693, "300 K": 0.738, "400 K": 0.79, "500 K": 0.819, "600 K": 0.835}, "notes_on_the_results": {"cautions": ["In this cell, the Bragg reflections are near or over our limit for a glass, so there may be some crystalline order.", "In this cell, some interpolated modes away from Γ are imaginary, and are left out."]}}, "dielectric_response": {"method": "Perturbation theory in r²SCAN+rVV10 by our DFT code, on a shifted 2×2×2 mesh, with the ions' part from the harmonic modes at Γ. One soft mode can dominate that part in a cell.", "known_error": "These weren't themselves checked against measurements. In 356 oxide cells both constants were a median 2% above those of a method in VASP, whose static constant erred by about 25% against measured oxides. That one was 1.6 to 1.8 times too high for five of nine films with much La or Zr, and only 0.4 to 0.6 of the four highest measured constants, those of Nb₂O₅, SrTa₂O₆, LaLuO₃ and a bismuth borate.", "electronic_dielectric_constant": 4.58, "static_dielectric_constant": 24.9, "mean_born_charges_e": {"Hf": 4.56, "La": 4.16, "N": -3.15, "O": -2.61}}, "run_times": ["r²SCAN+rVV10 relaxation, perturbation theory with a field and Allen–Feldman sums in our DFT code (102 atoms): 942 s on 16 vCPUs (AMD EPYC)."]}